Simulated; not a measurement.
{"formula": "LiAgMgCl4", "space_group": "Imma", "property": "orbital make-up of the electronic states", "method": {"name": "r²SCAN, with Löwdin's projections of the states", "program": "our DFT code", "known_error": "In our tests on 61 crystals, our DFT code and VASP agreed within 0.05 eV on a centre and 1 point on a share nine times in ten, but another choice of orbitals often changes a share by 10 to 60% of itself, and typically moves a centre by 0.1 eV, or by 0.3 for an early metal's d and 0.7 for a metal's p."}, "notes": ["Our DFT code projects the states on free atoms' orbitals, made orthogonal by Löwdin's method, and our own script averages over energy, so counts and shares are approximate.", "A shell's centre is the mean energy of the middle 80% of its filled states, over all its element's atoms, and its marks are the means around their 10% and 90% points. Its count includes its share of the bonds, so a formally empty shell has one too.", "Energies are from the valence-band top, and states are counted down to −12 eV, or −17 for Cl 3p. A shell may have gaps between its marks, so its centre is a mean and needn't be a level. Weight in a distant band can pull a mark far out, and the centre too.", "The shares of the highest filled and the lowest empty state are means over any states that are degenerate with them. Those within 0.3 eV can differ, since a flatter band nearby can outweigh that state.", "The remaining notes are on the crystal's structure and ground state.", "r²SCAN puts Cu's and Ag's filled d levels too high, so such a compound's gap is typically 1 to 2 eV too narrow, and can close."], "caution": "Some of these results are doubtful; see the notes after them.", "structure": {"cell": {"a": 7.432, "b": 7.604, "c": 10.914}, "sites": [["Li", "4c", 0.25, 0.25, 0.25], ["Ag", "4e", 0, 0.25, 0.6459], ["Mg", "4a", 0, 0, 0], ["Cl", "8h", 0, 0.0265, 0.2261], ["Cl", "8i", 0.2281, 0.25, 0.0041]], "relaxed_in": "r²SCAN", "starting_structure": "a calculated one from the Alexandria database"}, "values": {"filled_shells": {"Ag 4d": {"electrons_per_atom": 9.9, "centre_eV": -1.37, "lower_mark_eV": -3.2, "upper_mark_eV": -0.3}, "Cl 3p": {"electrons_per_atom": 5.7, "centre_eV": -2.52, "lower_mark_eV": -4.0, "upper_mark_eV": -0.8}}, "shares_within_0.3_eV_of_the_valence_band_top_percent": {"Ag 4d": 53, "Cl 3p": 46, "the rest": 2}, "shares_within_0.3_eV_of_the_conduction_band_bottom_percent": {"Cl 3p": 6, "the rest": 94}, "shares_of_the_highest_filled_state_percent": {"Cl 3p": 51, "Ag 4d": 48, "the rest": 1}, "shares_of_the_lowest_empty_state_percent": {"Cl 3p": 3, "the rest": 97}}, "ground_state": {"method": "r²SCAN", "program": "our DFT code", "energy_above_hull_meV_per_atom": 14, "magnetic_order": "none"}, "notes_on_the_results": {"notes": ["The rest of the states lies in shells that aren't named, such as most elements' outer s, or in no orbital, as between the atoms. At the conduction-band bottom it is so large that the named shells are a poor description. Most metals' empty p shells aren't projected on, so their neighbours' counts and shares take in part of that weight."]}, "run_times": {"this_property": ["Our DFT code, r²SCAN single point with density of states (14 atoms, 5×5×5 k-mesh, 10×10×10 k-mesh for the density of states): 12 s on 16 vCPUs (AMD EPYC)."]}}